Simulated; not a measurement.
{"formula": "Hg2B12H12", "space_group": "P2_1/c", "property": "relaxed structure and formation energy", "method": {"name": "r²SCAN", "program": "dft", "known_error": "On layered and molecular crystals in our tests, it missed measured formation enthalpies by 0.09 eV per atom on average, and without dispersion forces made volumes 4% too large. Its competing phases and elements may have used any of our builds. Put on one zero, their energies agreed within 0.13 meV per atom in nine of ten, but about one magnetic run in fifty ended in another state."}, "notes": ["DFT took every step of the relaxation. No distortion of lower symmetry was looked for, except any that an order of spins or orbitals brings, so the crystal may be unstable against one.", "The values with spin–orbit coupling rest on a further run, with no atom moved. All the others leave it out.", "The hull is built from a list of measured and predicted phases of these elements, in the same method. Most of those were relaxed by a learned potential and then loosely by DFT, which in a few left the potential's cell as it was.", "The formation energy leaves out zero-point energy, which matters with so much hydrogen.", "A label such as B1 counts that element's sites, in the structure's order.", "The gap in r²SCAN is typically 20 to 30% too narrow, by our tests."], "caution": "Some of these results are doubtful; see the notes after them.", "structure": {"cell": {"a": 6.962, "b": 10.193, "c": 9.976, "beta": 128.1}, "sites": [["Hg", "4e", 0.0905, 0.114, 0.0592], ["B", "4e", 0.0916, 0.0782, 0.3984], ["B", "4e", 0.1024, 0.5947, 0.9148], ["B", "4e", 0.1399, 0.1401, 0.5821], ["B", "4e", 0.1606, 0.6357, 0.1126], ["B", "4e", 0.1841, 0.0118, 0.7166], ["B", "4e", 0.3047, 0.0011, 0.5998], ["H", "4e", 0.1614, 0.1381, 0.3325], ["H", "4e", 0.1726, 0.6631, 0.8564], ["H", "4e", 0.2749, 0.7309, 0.1925], ["H", "4e", 0.285, 0.2344, 0.6642], ["H", "4e", 0.316, 0.0221, 0.8676], ["H", "4e", 0.4814, 0.5055, 0.8296]], "relaxed_in": "r²SCAN", "before_relaxation": {"source": "a guess, made by putting other elements into another crystal's structure, and relaxing or resizing it with learned potentials", "space_group": "P1", "cell": {"a": 7.419, "b": 7.565, "c": 10.105, "alpha": 90.03, "beta": 90.11, "gamma": 91.33}, "sites": [["Hg", "1a", 0, 0, 0], ["Hg", "1a", 0.2391, 0.957, 0.1875], ["Hg", "1a", 0.4851, 0.503, 0.689], ["Hg", "1a", 0.7444, 0.4509, 0.5134], ["B", "1a", 0.0308, 0.9413, 0.4448], ["B", "1a", 0.0877, 0.1819, 0.6612], ["B", "1a", 0.0965, 0.8036, 0.7055], ["B", "1a", 0.131, 0.1509, 0.49], ["B", "1a", 0.1407, 0.7723, 0.5343], ["B", "1a", 0.1984, 0.0129, 0.7495], ["B", "1a", 0.2651, 0.9604, 0.4749], ["B", "1a", 0.3021, 0.1083, 0.6088], ["B", "1a", 0.3057, 0.8752, 0.6358], ["B", "1a", 0.4242, 0.5834, 0.1411], ["B", "1a", 0.4247, 0.3506, 0.1166], ["B", "1a", 0.4608, 0.4945, 0.9808], ["B", "1a", 0.5323, 0.4469, 0.256], ["B", "1a", 0.5888, 0.6813, 0.037], ["B", "1a", 0.5922, 0.3032, 0.9963], ["B", "1a", 0.6356, 0.6536, 0.2084], ["B", "1a", 0.6383, 0.2754, 0.1671], ["B", "1a", 0.6954, 0.5098, 0.9485], ["B", "1a", 0.7671, 0.4618, 0.2237], ["B", "1a", 0.8031, 0.6067, 0.0878], ["B", "1a", 0.8037, 0.373, 0.0634], ["B", "1a", 0.9222, 0.0784, 0.5595], ["B", "1a", 0.927, 0.8462, 0.5863], ["B", "1a", 0.9634, 0.9942, 0.7206], ["H", "1a", 0.0647, 0.325, 0.7079], ["H", "1a", 0.0835, 0.6852, 0.7839], ["H", "1a", 0.1431, 0.2722, 0.4141], ["H", "1a", 0.164, 0.6288, 0.4887], ["H", "1a", 0.2623, 0.0422, 0.8562], ["H", "1a", 0.2873, 0.6568, 0.1707], ["H", "1a", 0.2898, 0.2624, 0.1329], ["H", "1a", 0.3538, 0.505, 0.8899], ["H", "1a", 0.3738, 0.9497, 0.3843], ["H", "1a", 0.4359, 0.1985, 0.6217], ["H", "1a", 0.4439, 0.8054, 0.6666], ["H", "1a", 0.4724, 0.419, 0.3641], ["H", "1a", 0.5672, 0.8227, 0.9883], ["H", "1a", 0.5782, 0.1819, 0.9208], ["H", "1a", 0.6508, 0.7743, 0.2843], ["H", "1a", 0.6582, 0.133, 0.2142], ["H", "1a", 0.756, 0.5352, 0.8403], ["H", "1a", 0.7833, 0.1468, 0.5289], ["H", "1a", 0.7941, 0.7541, 0.5731], ["H", "1a", 0.8566, 0.0047, 0.813], ["H", "1a", 0.8749, 0.4499, 0.3146], ["H", "1a", 0.9371, 0.697, 0.0719], ["H", "1a", 0.9402, 0.2999, 0.0316], ["H", "1a", 0.9706, 0.9134, 0.3366]]}}, "values": {"formation_energy_eV_per_atom": -0.135, "energy_above_hull_meV_per_atom": 0, "cohesive_energy_eV_per_atom": 4.11, "band_gap_eV": 3.29, "gap_is_direct": true, "least_direct_gap_eV": 3.29, "density_g_per_cm3": 3.24, "volume_Å3_per_atom": 10.71, "magnetic_order": "none", "formation_energy_with_spin_orbit_eV_per_atom": -0.134, "band_gap_with_spin_orbit_eV": 3.29, "least_direct_gap_with_spin_orbit_eV": 3.29, "dimensions_of_bonding": 1, "is_polar": false, "nearest_neighbours_Å": {"B–H": 1.19, "Hg–H": 1.89}, "neighbours": {"Hg": "2 H at 1.89 and 2.46 Å and 1 Hg at 2.56 Å", "B1, B2, B3, B4, B5 and B6": "1 H at 1.19 to 1.26 Å and 5 B at 1.76 to 1.81 Å", "H1": "1 B at 1.20 Å and 1 Hg at 2.46 Å", "H2, H3, H5 and H6": "1 B at 1.19 Å", "H4": "1 B at 1.26 Å and 1 Hg at 1.89 Å"}, "shortest_distances_of_other_pairs_Å": {"Hg–B": 2.52}, "lowest_mixture_of_other_formulas": [{"formula": "HgB12H12", "space_group": "P-1", "share_of_atoms": 0.962, "formation_energy_eV_per_atom": -0.117, "structure_is_by_analogy": true}, {"formula": "Hg", "share_of_atoms": 0.038}], "energy_above_that_mixture_meV_per_atom": -23}, "notes_on_the_results": {"notes": ["The crystal's relaxation began in space group P1 with 52 atoms in the primitive cell, and ended within 0.03 Å of the higher symmetry of space group P2_1/c.", "The strongest bonds, judged by their lengths, form chains, and the shortest contact between those is H–H at 2.32 Å. Between atoms other than H it is Hg–B at 3.40 Å.", "Started from a learned potential's guess instead, DFT ends with 16 of the 52 atoms over 0.15 Å from the places that are given, by up to 1.15 Å for Hg, in a cell that is strained by up to 2%. That is 54 meV lower for all 52 atoms together.", "The formation energy is relative to solid Hg, α-rhombohedral B and H₂ molecules.", "No other structure of this formula was found to lie lower.", "No moments survive from a start with parallel spins.", "The band gap is direct, at the zone-boundary point k = (0.5, 0.5, 0). The conduction bands are as low at the zone-boundary point k = (0, 0.5, 0), to within 0.01 eV. Here k is in the reciprocal axes of the conventional cell."]}, "run_times": {"relaxation_and_ground_state": ["The learned potential PET-MAD, first guess at the structure, which DFT may not use (52 atoms): 35 s on 4 vCPUs (Intel Xeon).", "r²SCAN single point, 3 runs (52 atoms): from 5 s (12 k-points) to 26 s (3×3×3 k-mesh, spin-polarised) on 16 vCPUs (AMD EPYC), summing to 42 s.", "r²SCAN relaxation, 6 runs (52 atoms): from 6 s (12 k-points, 2 steps) to 42 s (12 k-points, 11 steps) on 16 vCPUs, summing to 2.1 min.", "r²SCAN single point with band energies, 4 runs (52 atoms, 24 k-points): from 10 s (bands at 15 k-points) to 21 s (bands at 73 k-points) on 16 vCPUs (AMD EPYC), summing to 56 s.", "r²SCAN+SOC single point with band energies (52 atoms, 12 k-points, bands at 14 k-points): 32 s on 16 vCPUs (Intel Xeon).", "Together these used 71 vCPU-minutes."]}}